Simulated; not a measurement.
{"reaction": "TiCl4(thf) → TiCl4 + THF", "what": "Loss of thf from tetrachloro(tetrahydrofuran)titanium as a neutral molecule, in the gas", "ligands": {"thf": "tetrahydrofuran"}, "about": "Each species is calculated as one uncharged molecule in vacuum, in its lowest form found, whatever its form in a real solid, liquid or vapour. Molecules are chosen to fill series, and some have never been made.", "series": ["Loss of thf from MCl4(thf) as a neutral molecule, in the gas", "Loss of L from TiCl4L as a neutral molecule, in the gas", "Loss of thf from Ti(thf)Z4 as a neutral molecule, in the gas"], "method": {"program": "The DFT code, in Gaussian basis sets, with all electrons and scalar relativity (X2C).", "structures": "Shapes, conformers and spins were searched with the learned potential OrbMol-v2. The lowest few of each spin were then relaxed in PBE0-D3(BJ), which also gave the harmonic vibrations. That used x2c-TZVPPall on C and H, and the energies' basis on other atoms.", "energies": "Single points on those structures, each with a search for lower electronic states, in x2c-TZVPPall (quadruple zeta from K on) with added diffuse functions, and with no counterpoise correction. Open shells are unrestricted, and so is a singlet where that lowers it. Each species has the spin that is lowest in ωB97M-V, which is the main method. ωB97M(2) is a double hybrid.", "CCSD(T)": "On restricted Hartree–Fock orbitals, in x2c-TZVPPall, plus MP2's change on going to x2c-QZVPPall with added diffuse functions. Hf to Hg instead have cc-pwCVTZ-PP and cc-pwCVQZ-PP, with core potentials. The valence is correlated, with any shells just under it, and the rest is frozen. It isn't extrapolated to a complete basis.", "thermal_terms": "An ideal gas at 1 bar, of rigid rotors with PBE0-D3(BJ)'s unscaled harmonic vibrations. The entropy of modes under about 100 cm⁻¹ is damped by Grimme's formula. Only one conformer counts, so entropies and free energies of floppy molecules are rough. All the methods share these terms, and the spin–orbit shift.", "charges_and_bond_orders": "Intrinsic charges and spin populations come from the DFT code's own form of intrinsic atomic orbitals, and bond orders are Wiberg–Mayer indices in similar orbitals.", "spin_orbit_coupling": "Only degenerate radicals' first-order lowering is counted, from their PBE0 orbitals, or for a free atom from the DFT code's built-in PBE atom."}, "check_against_measurements": "This reaction counts as unchecked, as the check had too few cases like it. On 25 measured binding enthalpies of neutral ligands (mostly CO on transition metals, and amines and ethers on group 13), ωB97M-V is off by a mean of 13 kJ/mol (12%), and misses the marks that were set beforehand.", "check_of_the_search": "Of 139 random reactions that were searched again, with 2.5 times the effort and other random starts, 0 of 263 species and 2 of 32 saddles came out over 4 kJ/mol lower. The largest fall in a barrier was 41 kJ/mol (13%). The reaction enthalpies moved by a mean of 0.1 kJ/mol (0.04%). That leaves out 1 whose repeat hadn't ended.", "products_less_reactants": {"enthalpy_at_298_K_kJ_per_mol": {"ωB97M-V": 57.0, "PBE0-D3(BJ)": 51.2, "r²SCAN-D4": 53.4, "ωB97M(2)": 58.9, "CCSD(T)": 61.1}, "agreement": "The 5 values agree on its sign. They span 10 kJ/mol, or 17% of ωB97M-V's.", "its_parts_kJ_per_mol": {"ωB97M-V electronic energy": 64.1, "spin–orbit shift": 0.0, "PBE0-D3(BJ) zero-point energy": -6.6, "heating to 298 K": -0.4}, "PBE0-D3(BJ)_entropy_at_298_K_J_per_mol_K": 161, "ωB97M-V_Gibbs_energy_at_1_bar_kJ_per_mol": {"298 K": 9, "500 K": -25, "700 K": -58}, "D3(BJ)_dispersion's_part_of_PBE0's_value_kJ_per_mol": 22.6}, "the_broken_bond_in_PBE0-D3(BJ)": {"ligand": "thf", "distances_Å": {"Ti–O": 2.215}, "bond_order": 0.26, "relaxed_force_constant_N_per_m": 59, "ligand's_intrinsic_charge_e": 0.15, "ligand's_Bader_charge_e": 0.06, "electronic_energy_to_part_the_unrelaxed_fragments_kJ_per_mol": 108, "their_relaxation_afterwards_kJ_per_mol": {"the rest": -46, "the ligand": -3}}, "ceilings_on_the_rate": {"method": "A rough ceiling, as no path was searched: the equilibrium constant, times the rate at which the two products would rejoin if every collision of hard spheres 5 Å across did so, and at most kT/h. A barrier to rejoining, a change of spin or the need to line up makes the real rate lower, perhaps by powers of ten. It's the forward rate alone, in the high-pressure limit, so a small molecule at a reactor's pressure can be far slower, and a surface far faster. The rates aren't checked against measurements, and an error of 10 kJ/mol changes one 8-fold at 300 °C. The methods share their entropies, whose error can be tenfold too, and isn't in the spread.", "200 °C": {"log10_of_the_rate_per_s": {"ωB97M-V": 12.0, "PBE0-D3(BJ)": 12.6, "r²SCAN-D4": 12.4, "ωB97M(2)": 11.8, "CCSD(T)": 11.5}, "spread_across_methods_in_powers_of_ten": 1.1, "in_ωB97M-V": {"set_by": "the products' parting", "ΔH_kJ_per_mol": 54, "log10_of_the_prefactor_of_exp(−ΔH/RT)_per_s": 17.9}}, "300 °C": {"log10_of_the_rate_per_s": {"ωB97M-V": 13.0, "PBE0-D3(BJ)": 13.1, "r²SCAN-D4": 13.1, "ωB97M(2)": 12.9, "CCSD(T)": 12.7}, "spread_across_methods_in_powers_of_ten": 0.4, "at the cap that kT/h sets": ["PBE0-D3(BJ)", "r²SCAN-D4"], "in_ωB97M-V": {"set_by": "the products' parting", "ΔH_kJ_per_mol": 53, "log10_of_the_prefactor_of_exp(−ΔH/RT)_per_s": 17.8}}, "400 °C": "In every method it's at the cap that kT/h sets, 10^13.1 per s, so the energies don't limit it."}, "species": [{"species": "TiCl4(thf)", "name": "tetrachloro(tetrahydrofuran)titanium", "formula": "C4H8Cl4OTi", "spin": "singlet", "starts_relaxed": {"by the learned potential": 40, "by DFT, until clearly higher": 2}, "in_PBE0-D3(BJ)": {"bonds_to_the_centre": [{"ligand": "Cl", "count": 3, "distances_Å": {"Ti–Cl": 2.194}, "bond_order": 1.06, "relaxed_force_constant_N_per_m": 224, "ligand's_intrinsic_charge_e": -0.31}, {"ligand": "Cl", "count": 1, "distances_Å": {"Ti–Cl": 2.218}, "bond_order": 0.95, "relaxed_force_constant_N_per_m": 196, "ligand's_intrinsic_charge_e": -0.37}, {"ligand": "thf", "count": 1, "distances_Å": {"Ti–O": 2.215}, "bond_order": 0.26, "relaxed_force_constant_N_per_m": 59, "ligand's_intrinsic_charge_e": 0.15}], "angles_degrees": {"Cl–Ti–Cl": [96, 97, 118, 119], "Cl–Ti–O": [83, 84, 85, 178]}, "centre's_charge_e": {"intrinsic": 1.22, "Bader": 2.13}, "dipole_moment_D": 6.11, "highest_filled_level_eV": -8.53, "orbital_gap_eV": 5.27, "zero_point_energy_kJ_per_mol": 329.2, "entropy_at_298_K_J_per_mol_K": 487, "strongest_harmonic_infrared_bands_[cm⁻¹,km/mol]": [[435, 224], [467, 154], [477, 151], [895, 100], [1067, 79]], "atoms_Å": "Ti 0.000 0.000 0.000; Cl 2.057 0.727 -0.234; Cl 0.337 -1.937 -1.026; Cl -0.974 1.629 -1.115; Cl -0.042 0.064 2.202; C -4.087 -1.776 -0.429; C -3.311 -2.787 0.403; C -2.305 -1.911 1.117; O -2.054 -0.800 0.218; C -2.990 -0.842 -0.884; H -4.615 -2.222 -1.271; H -4.812 -1.242 0.188; H -2.797 -3.498 -0.246; H -3.933 -3.345 1.102; H -2.693 -1.492 2.046; H -1.361 -2.412 1.318; H -3.313 0.177 -1.077; H -2.466 -1.229 -1.762"}}, {"species": "TiCl4", "name": "titanium tetrachloride", "formula": "Cl4Ti", "spin": "singlet", "starts_relaxed": {"by the learned potential": 16, "by DFT, until clearly higher": 3}, "in_PBE0-D3(BJ)": {"bonds_to_the_centre": [{"ligand": "Cl", "count": 4, "distances_Å": {"Ti–Cl": 2.163}, "bond_order": 1.08, "relaxed_force_constant_N_per_m": 269, "ligand's_intrinsic_charge_e": -0.29}], "angles_degrees": {"Cl–Ti–Cl": [109]}, "centre's_charge_e": {"intrinsic": 1.18, "Bader": 2.06}, "dipole_moment_D": 0.0, "highest_filled_level_eV": -9.63, "orbital_gap_eV": 5.93, "zero_point_energy_kJ_per_mol": 15.2, "entropy_at_298_K_J_per_mol_K": 351, "strongest_harmonic_infrared_bands_[cm⁻¹,km/mol]": [[509, 438]], "atoms_Å": "Ti 0.000 0.000 0.000; Cl 1.561 -1.172 -0.932; Cl 0.659 2.050 0.199; Cl -0.437 -0.809 1.957; Cl -1.782 -0.070 -1.223"}}, {"species": "THF", "name": "tetrahydrofuran", "formula": "C4H8O", "smiles": "C1CCOC1", "spin": "singlet"}], "run_times": ["search over shapes, conformers and spins, with the learned potential OrbMol-v2, 3 runs (5 to 18 atoms): 16 to 168 s each on 4 vCPUs (AMD EPYC).", "PBE0-D3(BJ) relaxations and vibrations, in the DFT code (18 atoms): 363 s on 8 vCPUs (AMD EPYC).", "single points in four functionals, with PBE0's charges and bond orders, in the DFT code (18 atoms): 187 s on 8 vCPUs (AMD EPYC).", "PBE0-D3(BJ) relaxations and vibrations, in the DFT code, 2 runs (5 to 13 atoms): 22 to 136 s each on 4 vCPUs (AMD EPYC).", "single points in four functionals, with PBE0's charges and bond orders, in the DFT code, 2 runs (5 to 13 atoms): 36 to 46 s each on 4 vCPUs (AMD EPYC).", "CCSD(T) in a triple-zeta basis, and MP2 in a quadruple-zeta one, in the DFT code (18 atoms): 28 s on one H200.", "CCSD(T) in a triple-zeta basis, and MP2 in a quadruple-zeta one, in the DFT code (5 atoms): 25 s on 8 vCPUs (AMD EPYC).", "CCSD(T) in a triple-zeta basis, and MP2 in a quadruple-zeta one, in the DFT code (13 atoms): 18 s on 16 vCPUs (AMD EPYC).", "PBE0-D3(BJ) single points of the two unrelaxed fragments, in the DFT code (5 atoms): 10 s on 8 vCPUs (AMD EPYC)."]}